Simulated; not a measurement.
{"formula": "Li2SiO3", "space_group": "Cmc2_1", "property": "relaxed structure and ground state", "method": {"name": "PBE", "program": "dft", "in_general": "The crystal is relaxed with density functional theory in a plane-wave PAW code, using PBE, a GGA functional, with spin. DFT starts from a learned potential's guess (PET-MAD or PET-OMat) where that lies near the starting structure, and from the starting structure too where the guess goes far. A few collinear magnetic orders are tried wherever a moment survives, and the relaxation keeps the starting symmetry unless such an order lowers it. All this is at 0 K, for perfectly ordered crystals, without zero-point energy, spin–orbit coupling, a Hubbard U or long-range dispersion forces."}, "values": {"volume_Å3_per_atom": 10.12, "density_g_per_cm3": 2.46, "formation_energy_eV_per_atom": -2.534, "band_gap_eV": 5.17, "least_direct_gap_eV": 5.46, "magnetic_order": "none"}, "structure": {"cell": {"a": 9.447, "b": 5.432, "c": 4.731}, "sites": [["Li", "8b", 0.1744, 0.1546, 0], ["Si", "4a", 0, 0.3287, 0.4915], ["O", "4a", 0, 0.3853, 0.8447], ["O", "8b", 0.1451, 0.1906, 0.41]], "relaxed_in": "PBE", "starting_structure": "a measured one from the Crystallography Open Database", "before_relaxation": {"space_group": "Cmc2_1", "cell": {"a": 9.394, "b": 5.404, "c": 4.649}, "sites": [["Li", "8b", 0.1737, 0.1551, 0], ["Si", "4a", 0, 0.3297, 0.4936], ["O", "4a", 0, 0.3857, 0.8485], ["O", "8b", 0.1446, 0.1923, 0.4132]]}}, "measured": ["Measured at 298 K: a = 9.394 Å, b = 5.404 Å and c = 4.649 Å (Arima et al., Journal of the Ceramic Society of Japan, 2023; COD 1572506). The relaxed volume is 2.9% larger. In the measured cell, the relaxed fractional coordinates put every atom within 0.02 Å of its measured place."], "notes_on_the_results": {"notes": ["Relaxed Li₂SiO₃: space group Cmc2_1, 12 atoms in the primitive cell, 10.12 Å³ per atom, 2.46 g/cm³", "Neighbours: Li has 4 O at 1.94 to 2.20 Å [LiO₄ tetrahedron, uneven bonds, angles 100 to 120°; 1 more O at 2.81 Å]. Si has 4 O (2 at 1.61 and 2 at 1.70 Å) [SiO₄ tetrahedron, angles 104 to 117°]. O1 has 2 Si at 1.70 Å (125° apart) and 2 Li at 2.20 Å. O2 has 1 Si at 1.61 Å and 3 Li (1 at 1.94, 1 at 1.95 and 1 at 1.97 Å). The shortest Li–Li distance is 2.90 Å, Li–Si 3.00 Å and Si–Si 3.01 Å.", "Formation energy: −2.534 eV per atom, from bcc Li (space group Im-3m), Si (space group Fd-3m) and O₂ molecules.", "Magnetism: no moments survive from a start with parallel spins.", "Band gap (PBE): 5.17 eV, indirect, from the zone-boundary point k = (0, 0, 0.5) to Γ. The least direct gap is 5.46 eV, at Γ. Here k is in the reciprocal axes of the conventional cell."]}, "run_times": {"this_calculation": ["PBE single point, 2 runs (12 atoms): 8 s (300 k-points) and 14 s (96 k-points, spin-polarised) on 4 vCPUs (AMD EPYC).", "PBE relaxation (12 atoms, 96 k-points, 7 steps): 45 s on 4 vCPUs (AMD EPYC).", "PBE single point with band energies, 2 runs (12 atoms, 96 k-points): 3 s (bands at 8 k-points) and 11 s (bands at 96 k-points) on 4 vCPUs (AMD EPYC).", "Together these used 5.4 vCPU-minutes."]}}